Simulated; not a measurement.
{"formula": "Cr2(SO4)3", "space_group": "R-3", "property": "relaxed structure and ground state", "method": {"name": "revPBE+D3", "program": "dft", "in_general": "The crystal is relaxed with density functional theory in a plane-wave PAW code, using revPBE+D3, with spin. That is revPBE, a GGA functional, with the D3(BJ) correction for dispersion forces. DFT starts from a learned potential's guess (PET-MAD or PET-OMat) where that lies near the starting structure, and from the starting structure too where the guess goes far. A few collinear magnetic orders are tried wherever a moment survives, and the relaxation keeps the starting symmetry unless such an order lowers it. All this is at 0 K, for perfectly ordered crystals, without zero-point energy, spin–orbit coupling or a Hubbard U."}, "caution": "Some of these results are doubtful; see the notes after them.", "structure": {"cell": {"a": 8.215, "c": 22.297}, "sites": [["Cr", "6c", 0, 0, 0.1439], ["Cr", "6c", 0, 0, 0.348], ["S", "18f", 0.0016, 0.2904, 0.7496], ["O", "18f", 0.0066, 0.7992, 0.1917], ["O", "18f", 0.0418, 0.2104, 0.0882], ["O", "18f", 0.0888, 0.2286, 0.7021], ["O", "18f", 0.0922, 0.2316, 0.4008]], "relaxed_in": "revPBE+D3", "starting_structure": "a measured one from the Crystallography Open Database", "before_relaxation": {"space_group": "R-3", "cell": {"a": 8.124, "c": 21.944}, "sites": [["Cr", "6c", 0, 0, 0.1439], ["Cr", "6c", 0, 0, 0.3492], ["S", "18f", 0.0023, 0.2908, 0.7493], ["O", "18f", 0.0073, 0.8036, 0.1927], ["O", "18f", 0.0349, 0.2049, 0.0891], ["O", "18f", 0.0824, 0.2252, 0.7009], ["O", "18f", 0.0849, 0.2271, 0.4008]]}}, "values": {"volume_Å3_per_atom": 12.78, "density_g_per_cm3": 3.0, "formation_energy_eV_per_atom": -1.432, "band_gap_eV": 1.86, "least_direct_gap_eV": 1.89, "magnetic_order": "antiferromagnetic", "net_spin_moment_μB_per_formula_unit": 0.0, "largest_atomic_spin_moment_μB": 2.42}, "measured": ["Measured at an unlisted temperature: a = 8.124 Å and c = 21.944 Å (Zeitschrift für Kristallographie 204, 57, 1993; COD 9011500). The relaxed volume is 3.9% larger. In the measured cell, the relaxed fractional coordinates put every atom within 0.06 Å of its measured place."], "notes_on_the_results": {"notes": ["Relaxed Cr₂(SO₄)₃: space group R-3, 34 atoms in the primitive cell, 12.78 Å³ per atom, 3.00 g/cm³", "Neighbours: Cr1 and Cr2 have 6 O at 1.98 to 2.03 Å [CrO₆ octahedron, angles 83 to 97°]. S has 4 O (3 at 1.49 and 1 at 1.50 Å). O1, O2, O3 and O4 have 1 S at 1.49 to 1.50 Å and 1 Cr at 1.98 to 2.03 Å (S–O–Cr 134 to 150°).", "Formation energy: −1.432 eV per atom, from antiferromagnetic bcc Cr (space group Im-3m), orthorhombic S₈ (space group Fddd) and O₂ molecules.", "D3's coefficients for Cr aren't steady in this crystal. As its lengths go from 85% to 102%, their change moves D3's energy by 68 meV per atom, by the program s-dftd3. In our tests of HSE06+D3, crystals in which it moved by over 8 meV per atom typically came out 2% larger in volume than in r²SCAN+rVV10, and others 3% smaller. So this cell and its energy may be false.", "Magnetism: antiferromagnetic, with no net moment. Spins are opposed in all of the Cr1–Cr2 pairs at 4.55 Å and in all of the Cr2–Cr2 pairs at 4.79 Å. The spins form alternating (012) layers, 2.5 to 3.5 Å apart. The moments within atomic spheres, whose radii are about 0.4 of each atom's shortest bond and so grow with it, are Cr1 ±2.40, Cr2 ±2.42 μB.", "This is the lowest state found from 19 collinear starts. On the structure relaxed from parallel spins, rougher runs with fewer k-points give the states these energies in meV per Cr, by the share of pairs that are opposed: this order (all of Cr1–Cr2 at 4.55 Å, all of Cr2–Cr2 at 4.79 Å and all of Cr1–Cr1 at 4.85 Å), −3.2; all of Cr1–Cr2 at 4.55 Å, all of Cr2–Cr2 at 4.79 Å and none of Cr1–Cr1 at 4.85 Å, −1.5; all of Cr1–Cr2 at 4.55 Å, 2/3 of Cr2–Cr2 at 4.79 Å and 2/3 of Cr1–Cr1 at 4.85 Å, −1.2; parallel, 0. With the full k-points, and relaxed only where that promised a gain, this state lies 3.2 meV per Cr below parallel spins. Relaxing this order promised next to no gain, so its structure is the one to which the parallel start relaxed. The list leaves out further states, from +0.1 up.", "Band gap (revPBE+D3): 1.86 eV, indirect, from the zone-boundary point k = (0.5, 0, 0.5) to the zone-boundary point k = (0, 0.5, 1). The least direct gap is 1.89 eV, at a point near k = (0.01, 0.3, 0.44). Here k is in the reciprocal axes of the conventional cell."], "on_the_method": {"caveats": ["D3's coefficients for Cr aren't steady in this crystal. As its lengths go from 85% to 102%, their change moves D3's energy by 68 meV per atom, by the program s-dftd3. In our tests of HSE06+D3, crystals in which it moved by over 8 meV per atom typically came out 2% larger in volume than in r²SCAN+rVV10, and others 3% smaller. So this cell and its energy may be false.", "D3's coefficients change steeply with this crystal's size, which may have given it a false cell, energy, modulus or magnetic order."]}}, "run_times": {"this_calculation": ["The learned potential PET-OMat, first guess at the structure, which DFT may not use (34 atoms): 10 s on 4 vCPUs (AMD EPYC).", "revPBE+D3 single point, 9 runs (34 atoms): from 4 s (16 k-points, light settings) to 11 s (16 k-points, spin-polarised, light settings) on 4 vCPUs (AMD EPYC), summing to 74 s.", "revPBE+D3 single point, 14 runs (spin-polarised): from 5 s (68 atoms, 16 k-points, light settings) to 30 s (34 atoms, 98 k-points) on 16 vCPUs, summing to 3.4 min.", "revPBE+D3 relaxation (34 atoms, 25 k-points, spin-polarised, 8 steps): 9 s on 16 vCPUs (AMD EPYC).", "revPBE+D3 single point with band energies, 3 runs (34 atoms, 98 k-points, spin-polarised): from 18 s (bands at 15 k-points) to 89 s (bands at 45 k-points) on 16 vCPUs, summing to 2.3 min.", "s-dftd3, D3 dispersion energies at several volumes (34 atoms): 1 s on 4 vCPUs (AMD EPYC).", "Together these used 98 vCPU-minutes."]}}